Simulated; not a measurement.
{"formula": "Sc4HfCu5", "space_group": "P4/mmm", "property": "electric field gradients and quadrupole couplings", "method": {"name": "r²SCAN", "program": "dft", "known_error": "In our tests on 74 crystals, none a known magnet or with a U, 83 quadrupole couplings lay typically 10% from the measured ones, but small ones can be far off, and in four salts with nearly degenerate d orbitals Fe's Mössbauer splittings were mostly 1.6 to 3 times too large."}, "notes": ["Spin–orbit coupling is left out, which can move the gradients at and beside Hf. In our tests it moved some heavy elements' by next to nothing, and Bi's in Bi₂Se₃ by over half.", "The gradients are those of the magnetic state, whose order, uneven filling of the orbitals or slight distortion can give a site a gradient or an asymmetry that the structure's symmetry forbids. An NQR line leaves out the hyperfine field of that order, which would split it."], "caution": "Some of these results are doubtful; see the notes after them.", "structure": {"cell": {"a": 3.229, "c": 16.233}, "sites": [["Sc", "2g", 0, 0, 0.2007], ["Sc", "2g", 0, 0, 0.4001], ["Hf", "1a", 0, 0, 0], ["Cu", "1d", 0.5, 0.5, 0.5], ["Cu", "2h", 0.5, 0.5, 0.0966], ["Cu", "2h", 0.5, 0.5, 0.3008]], "relaxed_in": "r²SCAN", "starting_structure": "a calculated one from the Alexandria database"}, "values": {"sites": null}, "ground_state": {"method": "r²SCAN", "program": "dft", "energy_above_hull_meV_per_atom": 18, "magnetic_order": "ferromagnetic", "kind_of_order_is_decided_in_this_method": false}, "notes_on_the_results": {"notes": ["The gradients are for atoms at rest. Vzz is the tensor's principal value of largest size, in 10²¹ V/m², and η its asymmetry. C_Q is the size of eQVzz/h, for ⁶³Cu, which has spin 3/2 and Q = −220 mb (Stone, IAEA, INDC(NDS)-0833, 2021). A site's number counts its element's sites in the structure's order. None is given as a value, since a gradient at Cu didn't settle.", "The gradient at Cu1 didn't settle, since its Vzz of about −0.02 changes by 0.04 on a coarser mesh of k-points.", "At Cu2, Vzz = +0.43 along c and η = 0, so ⁶³Cu has C_Q = 2.28 MHz and its NQR line at 1.14 MHz. A coarser mesh of k-points changes it by 16%.", "At Cu3, Vzz = +0.32 along c and η = 0, so ⁶³Cu has C_Q = 1.68 MHz and its NQR line at 0.840 MHz. A coarser mesh of k-points changes it by 10%.", "By Löwdin's projections, Cu2's d orbitals hold 9.65 electrons, and dxy + dx²−y² − (dxz + dyz)/2 − dz² is +0.01, with z along the axis of Vzz; Cu3's d orbitals hold 9.68 electrons, and dxy + dx²−y² − (dxz + dyz)/2 − dz² is 0.00, with z along the axis of Vzz. These counts move charge from anions to cations, so they compare only between sites with like neighbours, and to about 0.03 electron. A positive imbalance makes Vzz more positive, but uneven p orbitals, which aren't counted, often outweigh it.", "Vzz at other sites: Sc1 −0.57, Sc2 under 0.005 in size, Hf +8.89.", "At another element's site that isn't called unsure, a coarser mesh of k-points may change the gradient by up to a quarter, or by 0.04 × 10²¹ V/m² where it is small.", "The remaining notes are on the crystal's structure and ground state.", "The magnetic order is undecided, since the lowest states are too close to rank with confidence. DFT often gives a metal weak moments that the real one lacks, so this one's may not be real."]}, "run_times": {"this_property": ["r²SCAN single point with electric field gradients, 2 runs (10 atoms, spin-polarised): 26 s (1,176 k-points) and 84 s (2,352 k-points) on 16 vCPUs (AMD EPYC).", "r²SCAN single point (10 atoms, 484 k-points, spin-polarised): 93 s on 4 vCPUs (AMD EPYC).", "Together these used 36 vCPU-minutes."]}}